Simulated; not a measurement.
{"material": "amorphous SiO₂/largely crystalline HfO₂ with an oxide layer of 75% Ce and 25% Ac", "family": "dipole layers between amorphous silica and largely crystalline hafnia", "design": {"dopant": "Ac", "codopant": "Ce", "share": 75}, "added_cations_1e14_per_cm2": {"Ac": 1.81, "Ce": 5.44}, "method": "Learned potentials made this structure. NEP89 quenched the two films, and PET-MAD relaxed them, and then, with every mass set to 25 u, melted the middle of the stack at 5000 K, held it at 3200 K for 4.5 ps, cooled it to 1400 K in 9 ps and then to 100 K, and relaxed it. r²SCAN at 500 eV (PAW, Γ point, dipole correction) then relaxed it for up to 12 steps, towards 0.12 eV/Å. Atoms tagged 0 stayed where the potentials put them, and those tagged 2 moved as one body. The undoped stacks' and crystalline oxides' values were calculated beforehand in the DFT code, with the same PAW files. A threshold shift is the vacuum step of a blank, which is the same stack with a layer of HfO₂, less this stack's.", "check_against_measurements": "This method missed its check: for six elements, differences between mean shifts were 0.32 V off, where 0.25 was allowed and predicting no change gives 0.44. That supports a large change's direction, and not its size. The other quantities are unchecked. No measured shift was compared for Ac. No measured shift was compared for Ce.", "limits": "There is no silicon channel, gate metal or fixed charge, and the layer was put at the interface by hand. The potentials have no explicit long-range electrostatics. PET-MAD's energies favour large dipoles more than r²SCAN's do, so it probably exaggerates differences between layers. The slab's free faces can set its gap. The melt's height is fixed by an assumed volume for each oxide, which the added thickness mostly repeats.", "note": "This is one small glass. Its step scatters from glass to glass by 0.6 to 1.2 V, depending on the layer, so only the mean of many is a prediction. A state's shares are as the DFT code divides it among the atoms, and another division would give other shares.", "zero_of_the_shifts": "The blank only adds HfO₂ to HfO₂, which should shift nothing, yet its vacuum step lies 0.26 ± 0.05 V from that of the stack with no layer, for an unknown cause. So the zero of these shifts is unsure by about that much, and those from the blank were mostly more negative than the measured ones.", "threshold_shift_of_all_cells_V": {"mean": -0.595, "standard_error": 0.069, "cells": 121, "mean_from_the_stack_with_no_layer": -0.328}, "r2SCAN": {"vacuum_step_hafnia_less_silica_eV": -0.513, "slab_gap_eV": 1.442, "highest_filled_state_shares": {"O": 0.95, "Si": 0.0, "Hf": 0.05, "Ce": 0.0, "Ac": 0.0}, "lowest_empty_state_shares": {"O": 0.04, "Si": 0.0, "Hf": 0.0, "Ce": 0.96, "Ac": 0.0}, "threshold_shift_V": -0.902, "largest_force_left_eV_per_angstrom": 0.069, "dopants": {"Ac": {"effective_coordination_number": 5.26, "oxygen_bond_angstrom": 2.545, "share_of_its_oxygens_on_Si": 0.58, "share_of_its_oxygens_on_Hf": 0.67}, "Ce": {"effective_coordination_number": 5.61, "oxygen_bond_angstrom": 2.285, "share_of_its_oxygens_on_Si": 0.36, "share_of_its_oxygens_on_Hf": 0.56}}, "Si_O_Si_bridges": 40, "oxygens_on_one_Si": 16, "O_O_bonds": 0}, "structure_from_the_learned_potentials": {"cell_angstrom": [10.5, 10.5, 29.0], "elements": "O O O O O Si Si O Si Si Si O Si Si O O O Si O Si Si O O Si Si Si O O O O O Si O O O O O O O O Si O O O Si O O O O O O O O Si O O O Si Si O Si Si Si O Si O Si O O O O O Hf O O O Hf O Hf O O O O O O O Hf O O O Hf Hf O O O O Hf O O O O O O Hf Hf O Hf O Hf O O Hf O O Hf Hf O O Hf O Hf O Hf O Hf O Hf O O Hf O Hf O O Hf O O O O O O O Hf Hf O Ce O O O O O O O O Ce O O Ce O O Ac Ce O Ce Ce O Ac", "tags": "10101100000011110010110100110001001100111010000101011100101101001011011021122222121211221221222121211111111222211122211221121112221212122121121111111111111111111111111", "positions_angstrom": [[9.344, 7.522, 9.664], [6.463, 9.793, 5.114], [2.631, 6.602, 12.504], [7.145, 3.904, 5.495], [5.382, 2.48, 13.311], [9.33, 0.854, 8.83], [5.062, 9.721, 5.952], [4.737, 3.018, 6.038], [2.286, 0.317, 6.032], [1.471, 7.931, 7.3], [6.609, 5.971, 8.387], [3.157, 4.156, 7.768], [2.261, 5.093, 12.112], [6.178, 5.983, 15.066], [1.263, 8.189, 8.912], [3.306, 4.061, 12.843], [5.326, 6.929, 8.012], [5.747, 4.28, 6.23], [10.3, 9.106, 16.029], [3.699, 2.698, 7.228], [0.023, 8.602, 9.897], [4.792, 2.699, 10.806], [3.79, 0.089, 5.396], [5.979, 2.366, 11.813], [8.681, 3.822, 6.063], [6.807, 9.943, 8.381], [10.02, 10.147, 9.636], [2.52, 9.251, 16.591], [4.597, 8.189, 5.842], [6.177, 4.528, 7.78], [0.676, 4.201, 8.407], [3.795, 1.759, 9.909], [8.748, 3.639, 7.682], [8.982, 10.395, 5.175], [0.769, 4.633, 12.638], [7.024, 6.122, 9.943], [1.889, 9.407, 6.743], [8.011, 6.479, 7.666], [9.69, 2.258, 9.643], [7.707, 0.751, 8.83], [2.157, 4.047, 9.12], [4.516, 2.015, 8.446], [10.224, 6.119, 16.372], [9.978, 0.842, 7.391], [9.97, 1.032, 5.775], [5.452, 10.163, 7.491], [8.366, 7.775, 5.352], [7.151, 9.606, 19.517], [2.732, 6.909, 7.048], [0.537, 8.611, 11.428], [0.962, 0.732, 5.167], [5.472, 7.435, 14.808], [2.354, 2.55, 9.736], [2.883, 10.209, 15.313], [9.45, 2.54, 5.416], [2.49, 1.681, 6.905], [8.715, 6.727, 12.016], [7.912, 9.303, 5.693], [6.612, 9.702, 11.39], [6.345, 9.291, 9.806], [9.066, 6.73, 6.407], [8.581, 6.307, 10.481], [4.341, 6.862, 6.703], [4.889, 5.607, 5.798], [4.48, 3.712, 13.9], [9.337, 5.275, 5.725], [9.71, 3.8, 8.968], [3.58, 0.303, 10.51], [0.046, 7.358, 6.737], [2.334, 5.024, 10.415], [9.27, 4.868, 10.078], [7.828, 9.237, 7.327], [9.669, 9.352, 22.346], [7.342, 0.8, 15.519], [7.334, 2.042, 18.848], [0.282, 0.602, 22.067], [7.0, 7.601, 23.437], [5.849, 2.352, 23.876], [4.41, 2.35, 22.357], [3.041, 9.343, 23.819], [9.499, 0.538, 17.827], [0.597, 5.852, 23.882], [9.049, 4.427, 18.042], [5.85, 5.855, 23.876], [7.819, 6.092, 15.034], [9.222, 7.634, 18.074], [7.001, 4.102, 23.442], [3.04, 5.846, 23.83], [4.356, 9.216, 20.183], [0.282, 4.1, 22.07], [9.666, 2.352, 22.349], [2.758, 7.522, 19.681], [3.004, 0.6, 21.871], [5.529, 4.1, 22.061], [3.041, 2.342, 23.835], [1.963, 1.038, 15.403], [9.668, 5.852, 22.345], [3.835, 2.402, 20.226], [0.597, 2.349, 23.886], [1.835, 5.2, 15.318], [6.515, 7.164, 19.072], [4.803, 0.389, 18.191], [4.026, 3.181, 15.365], [6.19, 9.304, 14.875], [0.027, 5.747, 18.446], [6.36, 4.38, 19.273], [8.849, 7.629, 16.025], [5.531, 7.598, 22.051], [4.412, 5.848, 22.356], [3.007, 7.588, 21.871], [8.288, 2.355, 23.814], [8.246, 7.807, 19.784], [2.464, 9.198, 14.082], [4.071, 5.798, 20.181], [1.749, 7.597, 23.456], [1.748, 4.097, 23.462], [8.257, 4.102, 21.857], [4.132, 7.488, 18.136], [5.242, 5.676, 18.382], [8.257, 0.606, 21.857], [6.998, 0.602, 23.44], [1.918, 9.394, 19.753], [3.312, 0.546, 19.624], [8.288, 9.352, 23.807], [2.755, 4.189, 19.755], [1.242, 4.033, 18.365], [8.536, 0.657, 19.613], [3.005, 4.089, 21.878], [0.598, 9.349, 23.883], [4.414, 9.348, 22.348], [9.605, 9.375, 20.191], [1.75, 0.598, 23.458], [9.494, 2.334, 20.283], [0.285, 7.602, 22.062], [8.193, 3.849, 19.643], [5.849, 9.352, 23.87], [8.289, 5.856, 23.809], [2.002, 1.15, 18.28], [8.259, 7.6, 21.855], [5.864, 5.342, 16.53], [1.536, 5.899, 20.005], [5.527, 0.602, 22.055], [9.476, 8.468, 12.868], [5.575, 8.981, 18.422], [7.404, 3.083, 11.62], [2.045, 3.018, 16.542], [5.644, 9.053, 12.496], [6.786, 8.748, 16.722], [4.516, 10.422, 15.234], [6.507, 0.82, 11.621], [3.845, 4.11, 18.054], [0.063, 3.034, 15.785], [9.246, 5.901, 20.164], [8.119, 8.789, 14.391], [0.678, 9.643, 18.029], [9.099, 2.593, 13.739], [8.191, 9.542, 11.652], [1.72, 7.276, 15.563], [1.415, 7.37, 17.979], [5.543, 4.94, 14.001], [5.814, 2.268, 17.013], [9.449, 0.889, 15.395], [10.366, 7.21, 14.2], [8.91, 1.55, 12.023], [10.112, 4.752, 14.431], [9.89, 0.077, 13.35], [3.164, 8.787, 11.869]]}, "structure_after_r2SCAN": {"cell_angstrom": [10.5, 10.5, 29.0], "elements": "O O O O O Si Si O Si Si Si O Si Si O O O Si O Si Si O O Si Si Si O O O O O Si O O O O O O O O Si O O O Si O O O O O O O O Si O O O Si Si O Si Si Si O Si O Si O O O O O Hf O O O Hf O Hf O O O O O O O Hf O O O Hf Hf O O O O Hf O O O O O O Hf Hf O Hf O Hf O O Hf O O Hf Hf O O Hf O Hf O Hf O Hf O Hf O O Hf O Hf O O Hf O O O O O O O Hf Hf O Ce O O O O O O O O Ce O O Ce O O Ac Ce O Ce Ce O Ac", "tags": "10101100000011110010110100110001001100111010000101011100101101001011011021122222121211221221222121211111111222211122211221121112221212122121121111111111111111111111111", "positions_angstrom": [[9.35, 7.53, 9.621], [6.463, 9.793, 5.114], [2.528, 6.494, 12.64], [7.145, 3.904, 5.495], [5.444, 2.448, 13.224], [9.335, 0.851, 8.827], [5.062, 9.721, 5.952], [4.737, 3.018, 6.038], [2.286, 0.317, 6.032], [1.471, 7.931, 7.3], [6.609, 5.971, 8.387], [3.157, 4.156, 7.768], [2.195, 5.01, 12.106], [6.176, 5.911, 14.876], [1.29, 8.189, 8.905], [3.265, 3.934, 12.727], [5.326, 6.929, 8.012], [5.747, 4.28, 6.23], [10.3, 9.005, 15.861], [3.699, 2.698, 7.228], [0.034, 8.598, 9.868], [4.825, 2.705, 10.758], [3.79, 0.089, 5.396], [6.038, 2.365, 11.728], [8.681, 3.822, 6.063], [6.807, 9.943, 8.381], [10.043, 10.144, 9.614], [2.54, 9.046, 16.372], [4.597, 8.189, 5.842], [6.177, 4.528, 7.78], [0.676, 4.201, 8.407], [3.801, 1.758, 9.906], [8.748, 3.639, 7.682], [8.982, 10.395, 5.175], [0.701, 4.481, 12.541], [7.016, 6.134, 9.938], [1.889, 9.407, 6.743], [8.011, 6.479, 7.666], [9.701, 2.256, 9.631], [7.713, 0.749, 8.83], [2.158, 4.052, 9.119], [4.516, 2.015, 8.446], [10.221, 5.984, 16.194], [9.978, 0.842, 7.391], [9.97, 1.032, 5.775], [5.452, 10.163, 7.491], [8.366, 7.775, 5.352], [7.226, 9.411, 19.359], [2.732, 6.909, 7.048], [0.586, 8.584, 11.379], [0.962, 0.732, 5.167], [5.503, 7.378, 14.681], [2.359, 2.559, 9.745], [2.914, 10.058, 15.139], [9.45, 2.54, 5.416], [2.49, 1.681, 6.905], [8.713, 6.738, 11.968], [7.912, 9.303, 5.693], [6.667, 9.703, 11.352], [6.348, 9.264, 9.788], [9.066, 6.73, 6.407], [8.582, 6.317, 10.442], [4.341, 6.862, 6.703], [4.889, 5.607, 5.798], [4.477, 3.652, 13.765], [9.337, 5.275, 5.725], [9.712, 3.798, 8.963], [3.608, 0.288, 10.472], [0.046, 7.358, 6.737], [2.322, 5.049, 10.404], [9.267, 4.88, 10.049], [7.828, 9.237, 7.327], [9.752, 9.161, 22.145], [7.34, 0.639, 15.364], [7.39, 1.833, 18.725], [0.364, 0.411, 21.865], [7.083, 7.411, 23.236], [5.932, 2.161, 23.675], [4.492, 2.159, 22.155], [3.124, 9.153, 23.617], [9.566, 0.387, 17.649], [0.68, 5.662, 23.681], [9.139, 4.225, 17.848], [5.932, 5.664, 23.675], [7.824, 5.979, 14.856], [9.315, 7.487, 17.905], [7.084, 3.912, 23.241], [3.122, 5.656, 23.629], [4.437, 9.012, 19.995], [0.365, 3.909, 21.868], [9.749, 2.161, 22.148], [2.842, 7.334, 19.484], [3.086, 0.41, 21.67], [5.612, 3.909, 21.859], [3.123, 2.152, 23.634], [1.985, 0.881, 15.264], [9.75, 5.661, 22.144], [3.909, 2.214, 20.011], [0.68, 2.158, 23.685], [1.757, 4.965, 15.166], [6.6, 6.958, 18.879], [4.872, 0.189, 18.021], [4.023, 3.115, 15.218], [6.23, 9.258, 14.734], [0.1, 5.57, 18.269], [6.435, 4.132, 18.915], [8.841, 7.531, 15.891], [5.613, 7.407, 21.85], [4.495, 5.657, 22.154], [3.09, 7.397, 21.669], [8.371, 2.165, 23.613], [8.316, 7.627, 19.602], [2.509, 9.088, 13.876], [4.156, 5.6, 19.974], [1.832, 7.406, 23.254], [1.83, 3.906, 23.261], [8.34, 3.911, 21.656], [4.209, 7.331, 17.935], [5.304, 5.526, 18.18], [8.34, 0.415, 21.656], [7.08, 0.412, 23.238], [2.0, 9.19, 19.564], [3.383, 0.348, 19.438], [8.371, 9.162, 23.606], [2.829, 3.998, 19.571], [1.29, 3.834, 18.205], [8.604, 0.475, 19.458], [3.087, 3.899, 21.677], [0.681, 9.159, 23.682], [4.497, 9.158, 22.147], [9.699, 9.192, 19.983], [1.832, 0.407, 23.256], [9.578, 2.155, 20.079], [0.368, 7.412, 21.86], [8.263, 3.66, 19.449], [5.932, 9.161, 23.668], [8.372, 5.665, 23.608], [2.068, 0.948, 18.104], [8.342, 7.409, 21.653], [5.853, 5.212, 16.305], [1.612, 5.72, 19.813], [5.61, 0.411, 21.853], [9.533, 8.43, 12.81], [5.656, 8.809, 18.254], [7.462, 3.081, 11.52], [2.08, 2.849, 16.381], [5.71, 9.076, 12.476], [6.908, 8.578, 16.57], [4.53, 10.313, 15.116], [6.572, 0.824, 11.53], [3.881, 3.945, 17.852], [0.053, 2.829, 15.651], [9.32, 5.708, 19.958], [8.151, 8.706, 14.261], [0.731, 9.428, 17.866], [8.977, 2.526, 13.726], [8.248, 9.538, 11.579], [1.78, 7.108, 15.304], [1.496, 7.166, 17.762], [5.476, 4.938, 13.777], [5.816, 2.212, 16.956], [9.457, 0.768, 15.364], [10.403, 7.107, 14.068], [8.939, 1.53, 11.994], [10.046, 4.601, 14.384], [9.922, 0.058, 13.27], [3.222, 8.643, 11.673]]}, "run_times": ["melt and quench of 2 cells with the learned potential PET-MAD, 64 runs (167 atoms): 2,176 to 5,663 s each on 4 vCPUs (AMD EPYC, Intel Xeon).", "r²SCAN relaxation, 126 runs (167 atoms): 623 to 8,731 s each on 16 vCPUs (AMD EPYC, Intel Xeon).", "HSE06 single point, 4 runs (167 atoms): 1,169 to 1,828 s each on 16 vCPUs (AMD EPYC, Intel Xeon).", "r²SCAN relaxation, with no result as it passed its time limit: 21,604 s on 16 vCPUs (Intel Xeon)."]}